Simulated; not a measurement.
{"formula": "BaAcCrO4", "space_group": "I4mm", "property": "altermagnetism and spin splitting", "method": {"name": "r²SCAN+U (U = 1 eV on Cr)", "program": "dft", "known_error": "Its classing of a given order agreed with a second analysis for all 137 antiferromagnets in our tests, so it is as sure as the calculated order and structure."}, "notes": ["In the calculated order, spins are opposed in all of the Cr–Cr pairs at 3.97 Å and in none at 5.61 Å. The real crystal's pattern can be another.", "The values leave out spin–orbit coupling.", "The remaining notes are on the crystal's structure and ground state.", "In our tests on oxides, the gap in r²SCAN with a U missed measured ones by 0.5 eV on average, and was about as often too wide as too narrow.", "r²SCAN+U can choose the wrong magnetic order, or give one to a crystal that really has none."], "values": {"is_altermagnet": false, "largest_spin_moment_within_a_sphere_μB": 2.39}, "structure": {"cell": {"a": 3.97, "c": 13.023}, "sites": [["Ba", "2a", 0, 0, 0], ["Cr", "2a", 0, 0, 0.3598], ["Ac", "2a", 0, 0, 0.7182], ["O", "2a", 0, 0, 0.2016], ["O", "2a", 0, 0, 0.5209], ["O", "4b", 0, 0.5, 0.3501]], "relaxed_in": "r²SCAN+U (U = 1 eV on Cr)", "starting_structure": "a calculated one from the Alexandria database"}, "ground_state": {"method": "r²SCAN+U", "program": "dft", "energy_above_hull_meV_per_atom": 0, "magnetic_order": "antiferromagnetic"}, "notes_on_the_results": {"notes": ["It isn't an altermagnet, since a translation takes one spin's atoms to the other's, which makes the two spins' bands the same at every k-point. None of the orders that were searched is one."]}}